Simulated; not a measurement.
{"formula": "Ra2In2O5", "space_group": "Ima2", "property": "point defect", "of": {"defect": "Sn on In's site", "site": ["In", "4a", 0, 0, 0.4961]}, "method": {"name": "r²SCAN supercell at one k-point, searched from several starting structures in PBEsol, corrected for its size, and set against HSE06's band edges", "program": "VASP 6.6.1, with our DFT code for the band edges and the permittivity, and pydefect 0.10.1 for the correction", "known_error": "Twenty donors' levels were 0.15 eV from measured ones on average, but the seven deeper than 0.1 eV were 0.4 off and the worst 1.4; formation energies were 0.5 eV off for Schottky and Frenkel pairs, nearly all in halides, and a like calculation of neutral oxygen vacancies was 0.8 eV off."}, "notes": ["Charges from +1 to −1 were calculated, in a supercell of 72 atoms whose images lie 9.5 Å apart. There, at one mean-value k-point, away from Γ, VASP relaxed eleven defect structures with PBEsol, and then, with r²SCAN, the best at each charge that the defect held. A relaxation stops, often at its first step in the second functional, once it is predicted to gain under 4 meV more in the first or 8 meV in the second, and that gain is counted. One that runs out of steps may have up to 50 meV left. The size correction (after Kumagai and Oba) uses a static permittivity of 13.5 to 16.4 by axis. Of two sites it is on the one that is lowest at a charge of +1, by 0.18 eV in PBEsol. Its other charges were started only there, and on another site its levels may differ.", "Only the nearest neighbours are listed, so longer bonds may be left out.", "The remaining notes are on the crystal's structure and ground state.", "Nearly all the compounds of Ra from which the hull is built are copies of like elements' compounds, so a missing competing phase is likelier than usual.", "The gap of an oxide of Zn, Cd, In or tetravalent Sn in r²SCAN is often half the real one."], "caution": "Some of these results are doubtful; see the notes after them.", "values": {"host_band_gap_eV": 1.89, "stable_charges": [1, 0], "transition_levels": [{"charges": "+1/0", "above_valence_band_eV": 1.87, "below_conduction_band_eV": 0.01, "kind": "shallow donor"}], "formation_energy_with_fermi_level_at_valence_band_top_eV": {"+1": -1.33, "0": 0.55}, "formation_energy_with_fermi_level_in_mid_gap_eV": -0.38, "growth_for_these_energies": {"favours_the_defect": "most", "chemical_potentials_from_elements_at_0_K_eV": {"Sn": -0.62, "In": -0.05}, "in_equilibrium_with": ["the phases into which the crystal would decompose, in its place", "solid Ra₃In₄O₉ (structure by analogy)", "solid Ra₃In₂O₆ (structure by analogy)", "solid RaIn₄ (structure by analogy)", "solid Ra₂SnO₄ (structure by analogy)"]}}, "structure": {"cell": {"a": 16.945, "b": 6.203, "c": 6.092}, "sites": [["Ra", "8c", 0.1112, 0.0101, 0], ["In", "4a", 0, 0, 0.4961], ["In", "4b", 0.25, 0.5599, 0.0163], ["O", "4b", 0.25, 0.6521, 0.3433], ["O", "8c", 0.0064, 0.7459, 0.2497], ["O", "8c", 0.1366, 0.0491, 0.4784]], "relaxed_in": "r²SCAN", "starting_structure": "a guess, made by putting other elements into another crystal's structure, with its cell estimated from like compounds, by learned potentials and a fit to DFT's volumes"}, "ground_state": {"method": "r²SCAN", "program": "our DFT code", "energy_above_hull_meV_per_atom": 10, "magnetic_order": "none"}, "notes_on_the_results": {"notes": ["Aligned by the mean electrostatic potential, HSE06's valence-band top lies 0.56 eV below r²SCAN's, and its conduction-band bottom 0.17 eV above r²SCAN's, whose gap is 1.15 eV with the supercell's settings. These values leave out spin–orbit coupling, which hardly changes the ground state's gap. Unless it is said below, a deep level stays put while those edges move, so its depth changes by that edge's shift.", "The level (+1/0) is shallow: no deeper state of its electron was found by a search that began in PBEsol, and a hydrogen-like model with a calculated band mass of 0.23 free-electron masses binds it by roughly 0.015 eV.", "At a charge of +1, it has 6 O at 2.08 to 2.23 Å, where In had 6 O at 2.17 to 2.34 Å.", "These energies put the crystal 10 meV per atom above its competing phases of other formulas, which is within the functional's error, so it is taken as level with them, which narrows the chemical potentials' range or fixes them.", "At a charge of −1 the extra electrons spread widely from each of the search's usual starting structures that settled in PBEsol, whose conduction band lies too low. So four distorted starting structures were relaxed again at a k-point where that band lies 0.81 eV higher. None gave a settled structure with those electrons localised in the gap. A DX centre isn't ruled out.", "O₂ is taken as no richer than at 1000 K and 1 bar, and all else is at 0 K. With the Fermi level less than 1.33 eV above the valence-band top its energy is below zero, so it would form until it had pushed the Fermi level back."]}, "run_times": {"this_property": ["Our DFT code, r²SCAN single point (18 atoms, 32 k-points): 44 s on 4 vCPUs (Intel Xeon).", "Our DFT code, HSE06 single point with band energies (18 atoms, 32 k-points, bands at 1 k-point): 2.8 min on 32 vCPUs (Intel Xeon).", "Our DFT code, r²SCAN single point with band energies (18 atoms, 64 k-points, bands at 4 k-points): 84 s on 4 vCPUs (Intel Xeon).", "Our DFT code, r²SCAN DFPT Γ-point phonons, permittivity and Born charges with their ground state (18 atoms, 75 k-points, 192-point k-mesh for the field's response in a reduced basis): 44 min on 16 vCPUs (Intel Xeon).", "pydefect, finite-size charge corrections, 10 runs: 2 to 3 s each on 4 vCPUs (AMD EPYC), summing to 26 s.", "Its runs, timed or not, include those on the perfect crystal, and any on an element, but not those behind its hull of competing phases."]}}